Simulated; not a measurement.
{"formula": "Ba3SeF3", "space_group": "R-3", "property": "lattice thermal conductivity", "of": {"temperature_K": 600}, "method": {"name": "the phonons' Boltzmann equation with three-phonon, four-phonon and isotope scattering, and wave-like tunnelling between branches, on forces from r²SCAN+rVV10", "program": "The DFT code, phono3py 4.13 and FourPhonon 1.3, with our own scripts for the force constants", "known_error": "In our tests near 300 K, some in PBEsol, crystals that were too anharmonic for this method or had imaginary modes came out at 0.3 to 4 times the measured value."}, "notes": ["The crystal is taken as perfectly ordered, and any mixing of its elements on one kind of site, as in a solid solution, would usually lower the conductivity, and greatly if their masses differ widely.", "Wavevectors q are in the reciprocal axes of the conventional cell."], "caution": "Some of these results are doubtful; see the notes after them.", "structure": {"cell": {"a": 7.73, "c": 22.329}, "sites": [["Ba", "18f", 0.0003, 0.3293, 0.088], ["Se", "6c", 0, 0, 0.3333], ["F", "18f", 0.0019, 0.6678, 0.4604]], "relaxed_in": "r²SCAN+rVV10", "starting_structure": "a calculated one from the Alexandria database"}, "values": {"conductivity_W_per_m_K": null}, "ground_state": {"method": "r²SCAN+rVV10", "program": "dft", "energy_above_hull_meV_per_atom": 65, "magnetic_order": "none"}, "notes_on_the_results": {"notes": ["The conductivity isn't settled, since in displacements as large as thermal motion's at 600 K the cubic forces are 34.4% of the harmonic ones, and we trust force constants of the lattice at rest only up to 30%. The fitted force constants give no imaginary phonon.", "Its phonons' widths are on average 8.8% of their frequencies, where we trust this perturbation theory only up to 8%. Without four-phonon scattering, whose calculated rates are unsure once they are so high, the mean width would be 5.2%. The solution itself came to 1.57 W/(m K), as a mean over directions. That and the figures below may be far off, and count as no values. In our tests, crystals that were too anharmonic mostly came out at 0.4 to 0.9 times their measured conductivities, but CuI at 4 times. The force constants were fitted to the forces in 100 randomly displaced supercells, with Born charges found by perturbation theory with r²SCAN.", "By direction, the solution came to 1.55 W/(m K) in the plane of a and b, and 1.60 along c.", "The heat capacity is 1.49 MJ/(m³ K). In displacements as large as classical thermal motion's, the cubic forces are 34% of the harmonic ones. The strongest bonds set that figure, which says little of a loosely held atom. Over all the modes, most of which carry little heat, the phonons' widths are on average 8.8% of their frequencies, and would be 5.2% without four-phonon scattering. Four-phonon collisions make 10% of the scattering of those that carry the heat.", "Half of the heat is carried by phonons below 29 cm⁻¹, and nine tenths below 66, in a spectrum that reaches 299. Half is carried by free paths of over 33 nm, in modes that hold 0.52% of the heat capacity. Half is carried by phonons that are faster than 2.0 km/s, and half by those that live longer than 14 ps. These medians follow whichever modes still carry the heat, so more scattering can raise them.", "By frequency, 26% of the heat is carried below 20 cm⁻¹, and from there, in steps of 10 cm⁻¹, the shares are 27, 14, 14, 7, 4, 2 and 2%, with 5% above 90. By branch, counted from the lowest at each wavevector, the first 6 carry 39, 21, 25, 2, 2 and 2%, and the other 36 together 9%.", "These are the 8 modes with the largest shares of the heat on this mesh of 729 wavevectors, each with its number of equivalent wavevectors, its frequency, speed and lifetime, and their joint share: branch 1 at q = (1/9, 0, 0), ×6, 11 cm⁻¹, 1.9 km/s, 210 ps, 9.2%; branch 3 at q = (1/9, 0, 0), ×6, 21 cm⁻¹, 3.7 km/s, 31 ps, 5.2%; branch 3 at q = (0, 0, 1/3), ×2, 19 cm⁻¹, 3.8 km/s, 59 ps, 3.4%; branch 1 at q = (1/9, 0, 1/3), ×6, 15 cm⁻¹, 2.1 km/s, 59 ps, 2.6%; branch 1 at q = (0, 1/9, 1/3), ×6, 15 cm⁻¹, 2.1 km/s, 58 ps, 2.5%; branch 3 at q = (0, 1/9, 1/3), ×6, 29 cm⁻¹, 3.8 km/s, 16 ps, 2.3%; branch 3 at q = (1/9, 0, 1/3), ×6, 29 cm⁻¹, 3.8 km/s, 16 ps, 2.3%; branch 2 at q = (0, 1/9, 1/3), ×6, 16 cm⁻¹, 2.2 km/s, 39 ps, 2.0%. The modes nearest Γ also stand for the longer waves that the mesh misses, so their shares, and those of the lowest frequencies, depend on the mesh.", "It would be 10% higher without four-phonon scattering, the same with one isotope of each element, and the same by relaxation times, which treat every collision as resisting the flow. Tunnelling between modes gives 15% of it, or 0.24 W/(m K), which is left out of the shares of the heat above. Our own correction for the longest sound waves, which phono3py's mesh samples poorly, gives 13% of the conductivity. In grains of 100 nm, whose walls scatter every phonon, it is 1.11 W/(m K), or 71% as much. That includes 0.24 W/(m K) of tunnelling, which was calculated again with the walls' scattering added to the modes' widths. Of the heat in those grains, tunnelling aside, half is carried below 38 cm⁻¹ and nine tenths below 77, and the lowest three branches carry 79%. With tunnelling, the conductivity within such a grain is 1.07 W/(m K) along a, 1.07 along b and 1.19 along c. Tunnelling isn't calculated again for the mean values without four-phonon scattering and with one isotope of each element, but is held at 0.24 W/(m K).", "By the fitted force constants, the lowest optical mode at Γ is 61 cm⁻¹, with 96% of its kinetic energy on Ba; and the lowest mode of the waves that double the cell, at q = (0, 0, 3/2), is 44 cm⁻¹, moving the atoms mostly perpendicular to c, with 78% of its kinetic energy on Ba and 18% on Se. A mode can be low because its atoms are heavy, so these shares needn't show which atom is held most loosely.", "At 600 K its phonons are strongly damped. Heat then also shifts their frequencies, which is left out, and can change the value by a third or more.", "A separate calculation of its harmonic spectrum, by frozen waves, found no imaginary mode at its own wavevectors.", "The remaining notes are on the crystal's structure and ground state.", "In r²SCAN+rVV10, a gap as narrow as this crystal's is often half the real one, or less."]}, "run_times": {"this_property": ["Drawing of randomly displaced supercells: 2 s on 4 vCPUs (AMD EPYC).", "r²SCAN+rVV10 single point, 104 runs: from 6 s (42 atoms, 6 k-points) to 54 s (70 atoms, 6 k-points) on 16 vCPUs, summing to 41 min.", "r²SCAN DFPT permittivity and Born charges with their ground state (14 atoms, 100 k-points, further k-points of its own for the field's response): 30 s on 16 vCPUs (AMD EPYC).", "phono3py and FourPhonon, phonon Boltzmann transport with three-phonon scattering and randomly sampled four-phonon processes, after a fit of force constants to given forces (14 atoms, 729 three-phonon q-points): 10 min on 16 vCPUs (AMD EPYC).", "Together these used 14 vCPU-hours."]}}